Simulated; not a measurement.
{"formula": "BaAl(BO3)F2", "space_group": "P-62c", "property": "Pockels effect", "method": {"name": "r²SCAN perturbation theory for χ⁽²⁾, the Raman tensors, the Born charges and the vibrations at Γ, in a clamped cell at 0 K and at low optical frequency", "program": "The DFT code, with our own scripts for combining those by Veithen, Gonze and Ghosez's formula", "known_error": "In our tests on ten bulk crystals with gaps over 1.5 eV in r²SCAN, a main entry was typically 16% from the measured one and 0.6 to 1.3 times it, but three or four times off against films of AlN and GaN, and other entries were rougher."}, "notes": ["r is in Voigt's notation, with x along a and z along c. Symmetry gives the entries that aren't listed, and all change sign in the inverted crystal.", "Each largest value is over all polarisations of the light and directions of the field. The field's sense, which isn't given, is the one that makes r positive, and its parts' signs follow that.", "A field E changes the refractive index n by −n³rE/2.", "The remaining notes are on the crystal's structure and ground state.", "The gap in r²SCAN is typically 20 to 30% too narrow, by our tests."], "structure": {"cell": {"a": 4.887, "c": 9.373}, "sites": [["Ba", "2a", 0, 0, 0], ["Al", "2c", "1/3", "2/3", 0.25], ["B", "2d", "2/3", "1/3", 0.25], ["O", "6h", 0.3829, 0.0555, 0.25], ["F", "4f", "1/3", "2/3", 0.0538]], "relaxed_in": "r²SCAN", "starting_structure": "a measured one from the Crystallography Open Database"}, "values": {"largest_r_pm_per_V": 1.18, "largest_n3r_pm_per_V": 5.26, "largest_n3r_over_the_permittivity_along_the_field_pm_per_V": 0.6, "of_the_largest_r": {"light_polarised": "along a", "field": "along a", "electrons_part_pm_per_V": 0.55, "ions_part_pm_per_V": 0.63, "clamped_permittivity_along_the_field": 8.72, "vibrations_that_give_most": [{"frequency_cm-1": 122, "part_pm_per_V": 0.63, "kinetic_energy": "46% on Ba, 21% on O, 18% on F and 11% on Al"}]}, "r_pm_per_V": {"r11": -1.18}, "electrons_parts_pm_per_V": {"r11": -0.55}, "ions_parts_pm_per_V": {"r11": -0.63}, "refractive_indices_for_light_polarised": {"across c": 1.647, "along c": 1.608}}, "ground_state": {"method": "r²SCAN", "program": "dft", "energy_above_hull_meV_per_atom": 0, "magnetic_order": "none"}, "notes_on_the_results": {"notes": ["The electrons' response keeps r²SCAN's own gap, which is about 7.2 eV on its k-mesh, though a mesh can miss the band edges. The cell is clamped, as above its acoustic resonances, so the part that a piezoelectric strain adds is left out.", "The product n³r is largest for about the same light and field as r.", "The ratio of n³r to the clamped permittivity along the field is largest for about the same light and field as r.", "The remaining notes are on the crystal's structure and ground state.", "The crystal's relaxation began in space group P-6 with 16 atoms in the primitive cell, and ended within 0.03 Å of the higher symmetry of space group P-62c."]}, "run_times": {"this_property": ["r²SCAN DFPT Raman tensors and χ⁽²⁾ with their ground state (16 atoms, 32 k-points, further k-points of its own for the field's response): 25 s on 16 vCPUs (AMD EPYC).", "r²SCAN DFPT Γ-point phonons, permittivity and Born charges with their ground state (16 atoms, 75 k-points, further k-points of its own for the field's response): 26 s on 16 vCPUs (AMD EPYC).", "Together these used 14 vCPU-minutes."]}}